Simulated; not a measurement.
{"formula": "K3AlAs2", "space_group": "P-1", "property": "point defect", "of": {"defect": "O on As's site", "site": ["As", "2i", 0.3661, 0.2797, 0.646]}, "method": {"name": "r²SCAN+rVV10 supercell at one k-point, searched from several starting structures in PBEsol, corrected for its size, and set against HSE06's band edges", "program": "VASP 6.6.1, with our DFT code for the band edges and the permittivity, and pydefect 0.10.1 for the correction"}, "notes": ["O₂ is taken as no richer than at 1000 K and 1 bar, and all else is at 0 K.", "Only the nearest neighbours are listed, so longer bonds may be left out."], "caution": "Some of these results are doubtful; see the notes after them.", "values": {"host_band_gap_eV": 1.16, "stable_charges": [1, 0], "further_charges_may_be_stable": true, "transition_levels": [{"charges": "+1/0", "above_valence_band_eV": null, "below_conduction_band_eV": null}], "formation_energy_with_fermi_level_at_valence_band_top_eV": {"+1": 0.08, "0": null, "-1": 2.65}, "formation_energy_with_fermi_level_in_mid_gap_eV": 0.66, "growth_for_these_energies": {"favours_the_defect": "most", "chemical_potentials_from_elements_at_0_K_eV": {"O": -5.67, "As": -1.88}, "in_equilibrium_with": ["elemental Al", "solid K₆AlAs₃ (structure by analogy)", "solid KAlO₂ from the Materials Project"]}}, "structure": {"cell": {"a": 8.983, "b": 12.05, "c": 15.443, "alpha": 96.96, "beta": 106.77, "gamma": 108}, "sites": [["K", "2i", 0.0122, 0.2611, 0.317], ["K", "2i", 0.0182, 0.101, 0.6941], ["K", "2i", 0.0698, 0.3923, 0.5897], ["K", "2i", 0.1531, 0.5812, 0.9757], ["K", "2i", 0.1701, 0.0747, 0.1562], ["K", "2i", 0.2157, 0.5809, 0.257], ["K", "2i", 0.3061, 0.8743, 0.9796], ["K", "2i", 0.3323, 0.7443, 0.6179], ["K", "2i", 0.3847, 0.3994, 0.8519], ["K", "2i", 0.3994, 0.8793, 0.4155], ["K", "2i", 0.4198, 0.0698, 0.7543], ["K", "2i", 0.4643, 0.4178, 0.3086], ["Al", "2i", 0.0867, 0.2318, 0.9468], ["Al", "2i", 0.1683, 0.1109, 0.5098], ["Al", "2i", 0.4173, 0.3559, 0.5088], ["Al", "2i", 0.4287, 0.2815, 0.0771], ["As", "2i", 0.1337, 0.9061, 0.54], ["As", "2i", 0.172, 0.7942, 0.1586], ["As", "2i", 0.2269, 0.373, 0.0948], ["As", "2i", 0.2775, 0.1284, 0.9315], ["As", "2i", 0.2852, 0.5112, 0.4614], ["As", "2i", 0.3023, 0.6635, 0.8147], ["As", "2i", 0.3071, 0.1582, 0.3916], ["As", "2i", 0.3661, 0.2797, 0.646]], "relaxed_in": "r²SCAN+rVV10", "starting_structure": "a measured one from the Crystallography Open Database"}, "ground_state": {"method": "r²SCAN+rVV10", "program": "our DFT code", "energy_above_hull_meV_per_atom": 0, "magnetic_order": "none"}, "notes_on_the_results": {"notes": ["Charges from +1 to −1 were calculated, in a supercell of 96 atoms whose images lie 12.6 Å apart. There, at one mean-value k-point, away from Γ, VASP relaxed 13 defect structures with PBEsol, and then, with r²SCAN+rVV10, the best at each charge that the defect held. A relaxation stops, often at its first step in the second functional, once it is predicted to gain under 4 meV more in the first or 8 meV in the second, and that gain is counted. One that runs out of steps may have up to 50 meV left. The size correction (after Kumagai and Oba) uses a static permittivity of 9.0 to 13.5 by axis. Of three sites it is on the one that is lowest at a charge of +1, by 0.14 and 0.83 eV in PBEsol. Its other charges were started only there, and on another site its levels may differ. Of the eight sites that As has, only three were calculated.", "Aligned by the mean electrostatic potential, HSE06's valence-band top lies 0.24 eV below r²SCAN+rVV10's, and its conduction-band bottom 0.10 eV above r²SCAN+rVV10's, whose gap is 0.81 eV with the supercell's settings. Unless it is said below, a deep level stays put while those edges move, so its depth changes by that edge's shift.", "The level (+1/0) isn't settled: at a charge of 0, the search for a trapped electron found only one that has at most a quarter of its orbital on any one atom, and whose depth this method can't give. Such a carrier can still be a small polaron that one atom shares with its neighbours. By r²SCAN or r²SCAN+rVV10, with the self-interaction taken out, most that we examined had over two thirds of their orbital on seven atoms. It isn't known whether the defect can turn negative.", "At a charge of +1, it has 2 Al at 1.83 Å and 3 K at 2.84 to 3.43 Å, where As had 2 Al at 2.51 Å and 7 K at 3.26 to 3.54 Å (of which 4 K are now 3.59 to 5.01 Å away), and lies 1.0 Å off the site, and 3 K atoms have moved 0.9 to 1.1 Å off their sites.", "At a charge of −1 it or the atoms near it can rearrange, but the best such structure that was found misses being stable by 0.29 eV where it comes nearest: it has 2 Al at 1.83 Å and 4 K at 2.82 to 3.44 Å, where As had 2 Al at 2.51 Å and 7 K at 3.26 to 3.54 Å (of which 3 K are now 4.07 to 5.01 Å away), and lies 0.9 Å off the site, and 4 K atoms have moved 0.8 to 1.1 Å off their sites.", "At a charge of −1 the extra electrons spread widely from each of the search's usual starting structures that settled in PBEsol, whose conduction band lies too low. So three distorted starting structures were relaxed again at a k-point where that band lies 0.38 eV higher. None gave a settled structure with those electrons localised in the gap. A DX centre isn't ruled out.", "These further numbers aren't settled. At a charge of 0 the search for a trapped electron found one that is bound by 0.30 eV, but only 17% of it lies on its leading atom. The distortion that traps the electron costs 0.58 eV, so that its light would peak at 0.28 eV.", "These numbers aren't settled, and are only for information. With the Fermi level at the valence-band top, the formation energy came out at 1.21 eV or less at a charge of 0. A bound isn't a run's energy, but that of the next charge with a weakly bound carrier added.", "Another form of this crystal is 3 meV per atom lower, so this one may be unstable to a distortion that this supercell can't hold.", "The remaining notes are on the crystal's structure and ground state.", "At its size, the gap in r²SCAN+rVV10 is typically 20 to 40% too narrow, by our tests, and can be under half the real one."], "on_the_method": {"known_error": "Twenty donors' levels were 0.15 eV from measured ones on average, but the seven deeper than 0.1 eV were 0.4 off and the worst 1.4; formation energies were 0.5 eV off for Schottky and Frenkel pairs, nearly all in halides, and a like calculation of neutral oxygen vacancies was 0.8 eV off."}}, "run_times": {"this_property": ["Our DFT code, r²SCAN single point, 2 runs (48 atoms): 19 s (8 k-points) and 29 s (30 k-points) on 16 vCPUs.", "Our DFT code, r²SCAN single point with band energies, 3 runs (48 atoms, 18 k-points): from 20 s (bands at 7 k-points) to 2.4 min (bands at 94 k-points) on 16 vCPUs, summing to 3.6 min.", "Our DFT code, HSE06 single point (48 atoms, 4 k-points): 14 min on 32 vCPUs (Intel Xeon).", "Our DFT code, r²SCAN DFPT Γ-point phonons, permittivity and Born charges with their ground state (48 atoms, 18 k-points, further k-points of its own for the field's response): 93 min on 16 vCPUs (Intel Xeon).", "pydefect, finite-size charge corrections, 15 runs: 2 to 7 s each on 4 vCPUs, summing to 44 s.", "Its runs, timed or not, include those on the perfect crystal, and any on an element, but not those behind its hull of competing phases."]}}